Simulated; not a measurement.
{"formula": "Ca2MgMoO6", "space_group": "P2_1/c", "property": "surface energy and band edges", "of": {"face": "(0 0 1)", "terminations": ["Ca2O2, with 2 O at 1.57 Å beneath it as cut", "2 O, with MgMo at 0.36 Å beneath it as cut"]}, "method": {"name": "r²SCAN on a slab, with HSE06 for the band edges that are marked so", "program": "dft", "known_error": "In our tests on ten faces, ionisation energies were on average 0.4 eV off in HSE06 and 0.8 in r²SCAN, and up to 1.1 and 1.7 too low (MgO), and seven faces' affinities 0.3 and 0.4 eV off on average, and up to 0.9 and 1.2; the surface energy is untested."}, "notes": ["The band edges are the crystal's own, and leave out the face's states in the gap, which either side may hold.", "The cut breaks 20.1 Ca–O (2.35 to 2.72 Å), 3.3 Mg–O (2.06 Å) and 3.3 Mo–O (1.91 Å) bonds per nm², for the two new faces together.", "The slab's two sides differ, so its energy and stress are their means, and any pair of numbers is in the order of the terminations.", "The slab is bare and stoichiometric. A learned potential (PET-OMat) chose its cut and starting positions, from which r²SCAN relaxed it, with its middle held. A reconstruction may have been missed.", "The remaining notes are on the crystal's structure and ground state.", "The gap in r²SCAN is typically 20 to 30% too narrow, by our tests."], "structure": {"cell": {"a": 5.39, "b": 5.551, "c": 9.378, "beta": 124.97}, "sites": [["Ca", "4e", 0.236, 0.0523, 0.7479], ["Mg", "2a", 0, 0, 0], ["Mo", "2d", 0.5, 0, 0.5], ["O", "4e", 0.1698, 0.195, 0.4563], ["O", "4e", 0.2592, 0.716, 0.4511], ["O", "4e", 0.348, 0.0272, 0.2595]], "relaxed_in": "r²SCAN", "starting_structure": "a calculated one from the Alexandria database", "slab": {"atoms": 60, "thickness_A": 23.1, "surface_cell": {"a": 5.39, "b": 5.55, "gamma": 90.0}}}, "values": {"mean_surface_energy_J_per_m2": 1.27, "ionisation_energy_eV": [5.35, 6.9], "electron_affinity_eV": [2.41, 3.96], "ionisation_energy_hse06_eV": [6.05, 7.63], "electron_affinity_hse06_eV": [2.12, 3.69], "filled_surface_states_above_valence_top_eV": 0.78, "mean_tensile_surface_stress_averaged_over_directions_N_per_m": 1.0, "outer_atoms_move_out_from_slab_middle_A": [{"O": 0.02, "Ca": -0.18}, {"O": 0.0}]}, "ground_state": {"method": "r²SCAN", "program": "dft", "energy_above_hull_meV_per_atom": 0, "magnetic_order": "none"}, "run_times": {"this_property": ["The learned potential PET-OMat, first guess at the structure, which DFT may not use (20 atoms): 11 s on 4 vCPUs (AMD EPYC).", "The learned potential PET-OMat, screening and relaxations of candidate slabs, 3 runs (at most 128 atoms): from 1.9 min (1 face) to 12 min (14 faces) on 16 vCPUs (AMD EPYC), summing to 17 min.", "r²SCAN relaxation in a fixed cell, 8 runs (9 k-points, cell with vacuum): from 18 s (40 atoms, 6 steps) to 32 s (60 atoms, 6 steps) on 16 vCPUs (AMD EPYC), summing to 3.1 min.", "r²SCAN single point, 10 runs (cell with vacuum): from 14 s (40 atoms, 9 k-points) to 45 s (60 atoms, 16 k-points) on 16 vCPUs, summing to 3.5 min.", "r²SCAN single point, 6 runs: from 14 s (20 atoms, 60 k-points) to 27 s (40 atoms, 6 k-points, cell with vacuum) on 4 vCPUs, summing to 2.1 min.", "r²SCAN single point with band energies, 4 runs (60 atoms, cell with vacuum): from 52 s (12 k-points, bands at 22 k-points) to 78 s (16 k-points, bands at 38 k-points) on 16 vCPUs, summing to 4.3 min.", "r²SCAN single point with band energies, 2 runs (20 atoms, bands at 1 k-point): 9 s (36 k-points) and 12 s (54 k-points) on 4 vCPUs (AMD EPYC).", "HSE06 single point with band energies (20 atoms, 54 k-points, bands at 5 k-points): 24 s on 16 vCPUs (AMD EPYC).", "HSE06 single point, 4 runs (40 atoms, cell with vacuum): from 51 s (6 k-points) to 1.9 min (9 k-points) on 16 vCPUs, summing to 5.1 min.", "Together these used 9.1 vCPU-hours.", "These runs were for 4 cuts of its faces together."]}}